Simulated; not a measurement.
{"material": "amorphous Zn₆₁Sn₃₉ oxide", "nominal_atomic_percent": {"O": 58.16, "Sn": 16.32, "Zn": 25.52}, "how_its_cells_were_made": "The learned potential PET-MAD-S 1.6 cooled 6 melts of about 98 atoms (starting temperature 3100 to 3700 K) at 68 to 81 K/ps, with its pressure corrected to DFT's, to 45% of their starting temperature, and then to 300 K in a few ps. VASP, in r²SCAN+rVV10 without spin, then relaxed each glass's atoms and volume at 0 K. Springs kept the hot anions from pairing. So fast a quench leaves more disorder than a real glass has, and the composition may really crystallise or unmix.", "cell": "Number 1 of 6. One cell's values scatter about the glass's.", "atoms_in_the_cell": {"O": 57, "Sn": 16, "Zn": 25}, "structure": {"method": "A learned potential's quench, last relaxed in r²SCAN+rVV10 by our DFT code.", "cubic_cell_side_angstrom": 10.6, "positions_angstrom": {"O": [[6.87, 5.8, 5.33], [10.53, 9.34, 4.48], [6.64, 9.93, 8.9], [8.66, 4.22, 3.06], [3.7, 1.96, 6.27], [6.55, 2.29, 7.67], [8.92, 3.76, 6.82], [3.53, 5.34, 2.5], [9.38, 2.15, 4.28], [7.93, 8.44, 4.95], [5.33, 3.29, 10.29], [2.73, 2.6, 1.46], [2.16, 5.02, 10.58], [1.1, 9.11, 9.01], [9.82, 6.24, 4.97], [0.89, 1.36, 6.81], [1.38, 9.97, 1.76], [6.77, 0.61, 3.91], [3.34, 6.54, 5.3], [9.47, 10.38, 9.53], [3.98, 9.03, 9.48], [4.97, 4.41, 7.27], [0.95, 7.58, 6.37], [10.39, 6.17, 8.9], [4.31, 2.17, 3.24], [4.07, 0.1, 1.33], [5.73, 10.46, 6.14], [5.55, 7.78, 7.3], [7.07, 1.93, 1.66], [5.03, 8.16, 3.93], [6.58, 6.16, 2.51], [1.39, 0.96, 10.13], [0.33, 3.62, 9.05], [8.87, 8.19, 7.67], [0.4, 7.59, 0.72], [2.76, 3.29, 8.72], [1.17, 1.65, 3.58], [1.44, 7.29, 3.36], [3.15, 9.46, 6.68], [3.26, 7.79, 1.11], [6.32, 9.28, 1.27], [1.46, 4.19, 4.22], [8.4, 4.69, 0.1], [8.76, 0.49, 6.72], [0.37, 5.06, 1.9], [3.31, 10.47, 4.23], [9.36, 10.25, 2.14], [8.36, 7.5, 10.28], [8.62, 2.39, 9.4], [9.0, 7.3, 2.46], [5.89, 6.67, 10.19], [10.38, 2.48, 1.21], [4.42, 0.83, 8.93], [1.49, 4.79, 6.73], [7.36, 5.28, 8.26], [3.04, 6.61, 8.45], [6.32, 3.04, 4.98]], "Sn": [[1.99, 6.28, 1.6], [9.94, 8.23, 9.41], [4.69, 2.72, 8.43], [10.57, 3.4, 3.06], [9.1, 4.39, 8.78], [8.14, 6.01, 3.76], [9.67, 8.08, 5.87], [1.59, 5.25, 8.66], [2.65, 0.81, 2.55], [1.55, 2.93, 10.51], [1.37, 6.03, 5.09], [5.12, 1.37, 4.92], [4.86, 9.75, 7.79], [6.88, 4.13, 6.58], [7.89, 0.82, 8.47], [10.59, 8.57, 2.54]], "Zn": [[2.4, 9.58, 0.02], [7.08, 7.33, 8.64], [9.74, 2.13, 6.21], [3.09, 3.67, 3.22], [7.58, 10.31, 5.41], [2.17, 8.2, 7.73], [10.17, 0.49, 3.84], [2.31, 0.46, 5.83], [6.42, 4.86, 10.2], [4.62, 8.93, 2.2], [7.0, 7.47, 1.1], [9.52, 6.06, 0.93], [6.22, 7.76, 5.48], [5.11, 2.27, 1.33], [0.55, 0.41, 8.47], [7.54, 2.57, 3.54], [10.35, 0.5, 0.65], [4.3, 6.18, 6.98], [4.11, 7.16, 10.05], [4.87, 6.3, 3.37], [2.09, 2.98, 6.77], [7.4, 10.58, 2.17], [3.38, 8.53, 4.9], [8.43, 2.84, 0.71], [5.34, 10.25, 10.45]]}}, "density": {"method": "The volume that VASP's r²SCAN+rVV10 gave after the learned potential's quench.", "known_error": "It was 4% from the measured density (root mean square) in 45 oxide glasses and dense films.", "g_per_cm3": 6.2}, "thermal_conductivity": {"method": "Calculated by the harmonic theory of Allen and Feldman, in r²SCAN+rVV10 without spin, by our plane-wave PAW DFT code. That relaxed the cell's atoms again at its volume, to 0.003 eV/Å, and found its force constants by perturbation theory, at 500 eV and Γ. They were interpolated to 4×4×4 wavevectors, with the long-ranged forces of the Born charges. A mode's diffusivity sums its couplings to the others by the heat flux, and we gave that sum's delta function a Gaussian's standard deviation of 1 meV, which is four spacings of the lower half of the modes. The modes have Bose–Einstein statistics, and the structure is frozen at every temperature. Anharmonicity, the long free paths of sound waves, any electrons' heat and a film's interfaces are left out.", "known_error": "It usually reads low, and it failed its check on films. For about 55 bulk oxide glasses at room temperature, it gave a median 0.8 of the measured value, and 0.65 to 1.1 for eight in ten. About a quarter of those were measured as diffusivities, which we multiplied by our own heat capacities. For 19 oxide and nitride films the median was 0.8 too, but that range was 0.5 to 1.6, and it predicted the changes between one laboratory's films no better than assuming none. In–Zn and In–Ga–Zn oxides read 0.45 to 0.75, and no oxide of Hf or Zr could be checked. Other temperatures are nearly unchecked, and the cold values can be much lower still, as Si₃N₄'s was at 100 K.", "at_300_k_w_per_m_k": 0.814, "along_x_y_and_z_at_300_k_w_per_m_k": [0.79, 0.844, 0.807], "by_temperature_w_per_m_k": {"100 K": 0.464, "150 K": 0.607, "200 K": 0.704, "250 K": 0.769, "300 K": 0.814, "400 K": 0.868, "500 K": 0.897, "600 K": 0.914}}, "dielectric_response": {"method": "Perturbation theory in r²SCAN+rVV10 by our DFT code, on a shifted 2×2×2 mesh, with the ions' part from the harmonic modes at Γ. One soft mode can dominate that part in a cell.", "known_error": "These weren't themselves checked against measurements. In 356 oxide cells both constants were a median 2% above those of a method in VASP, whose static constant erred by about 25% against measured oxides. That one was 1.6 to 1.8 times too high for five of nine films with much La or Zr, and only 0.4 to 0.6 of the four highest measured constants, those of Nb₂O₅, SrTa₂O₆, LaLuO₃ and a bismuth borate.", "electronic_dielectric_constant": 4.28, "static_dielectric_constant": 16.0, "mean_born_charges_e": {"O": -2.08, "Sn": 4.02, "Zn": 2.18}}, "run_times": ["r²SCAN+rVV10 relaxation, perturbation theory with a field and Allen–Feldman sums in our DFT code (98 atoms): 608 s on 16 vCPUs (AMD EPYC)."]}